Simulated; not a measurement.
{"formula": "YWN3", "space_group": "Ama2", "property": "spin–orbit splittings at the band edges", "method": {"name": "r²SCAN with spin–orbit coupling", "program": "our DFT code", "known_error": "In our tests on 11 semiconductors with no atom heavier than tellurium, r²SCAN's split-off energies were typically 5% under the measured ones (in Carrier and Wei, arXiv:cond-mat/0403409), while its gaps are usually too narrow, and its spin splittings have had only one test against measurement (Sakano et al., arXiv:1205.3005)."}, "notes": ["The bands, and so the gap, were made self-consistent with spin–orbit coupling, with no atom moved.", "Coordinates of k are in the reciprocal axes of the conventional cell.", "The remaining notes are on the crystal's structure and ground state.", "The gap in r²SCAN is typically 20 to 30% too narrow, by our tests."], "caution": "The crystal's structure or ground state is in some doubt; see the notes after the results.", "values": {"r²SCAN_gap_without_the_coupling_eV": 1.77, "r²SCAN_gap_with_the_coupling_eV": 1.77, "valence_top_at": "near k = (0.3, 0, 0)", "conduction_bottom_at": "zone-boundary point k = (0, 1, 0)", "valence_spin_splitting_meV": 10, "conduction_spin_splitting_meV": 0, "conduction_spin_splitting_coefficient_α_eV_Å": "under 0.05"}, "structure": {"cell": {"a": 3.746, "b": 14.556, "c": 5.427}, "sites": [["Y", "4b", 0.25, 0.1704, 0], ["W", "4b", 0.25, 0.4117, 0.0486], ["N", "4b", 0.25, 0.0553, 0.6384], ["N", "4b", 0.25, 0.3033, 0.2284], ["N", "4b", 0.25, 0.3827, 0.7273]], "relaxed_in": "r²SCAN", "starting_structure": "a calculated one from the Materials Project"}, "ground_state": {"method": "r²SCAN", "program": "our DFT code", "energy_above_hull_meV_per_atom": 35, "magnetic_order": "none"}, "repeats": [{"of": "a study of the band edges with spin–orbit coupling", "report": ["VASP calculated the crystal again in r²SCAN with spin–orbit coupling, self-consistently and with no atom moved. VASP's levels were taken at the k-points of our DFT code's edges. The bands without the coupling are our DFT code's, and so is the finding of which levels have opposed spins.", "Band gap with the coupling: 1.75 eV, indirect, from a point near k = (0.3, 0, 0) to the zone-boundary point k = (0, 1, 0). Here k is in the reciprocal axes of the conventional cell.", "Without the coupling, neither edge is a threefold level that lies clear of the other bands, so no split-off energy is given.", "Spins at the valence edge: the band's two branches lie 9.4 meV apart. The edge is a valley away from the k-points at which time reversal makes them meet, so it has no linear coefficient.", "Spins at the conduction edge: the band's two branches lie within 1 meV of each other. Near the zone-boundary point k = (0, 1, 0) they have no splitting that is linear in k, or one with a coefficient under 0.05 eV Å. The fit gives about 0.029, which is too small for this tool to resolve."]}], "notes_on_the_results": {"notes": ["Without the coupling, neither edge is a threefold level that lies clear of the other bands, so no split-off energy is given.", "Spins at the valence edge: the band's two branches lie 10 meV apart, with their spins along [0 1 0]. The edge is a valley away from the k-points at which time reversal makes them meet, so it has no linear coefficient. Of such points the band comes nearest to the edge at the zone-boundary point k = (0, 1, 0), 244 meV lower, near which its branches part by 2αk, with α of 0.11 eV Å across [0 0 1] and next to nothing along it.", "Spins at the conduction edge: the band's two branches lie within 1 meV of each other. Near the zone-boundary point k = (0, 1, 0) they have no splitting that is linear in k, or one with a coefficient under 0.05 eV Å. The fit gives about 0.031, which is too small to be resolved here.", "The remaining notes are on the crystal's structure and ground state.", "The crystal lies 35 meV per atom above another structure of this formula, one from our own calculations in space group Pnma."]}, "run_times": {"this_property": ["Our DFT code, r²SCAN+SOC single point with band energies (10 atoms, 80 k-points, with a search for the band edges over many further k-points): 24 s on 16 vCPUs (AMD EPYC)."]}}